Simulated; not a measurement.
{"formula": "BaBi6O4(PO4)4", "space_group": "P-1", "property": "band gap", "method": {"name": "HSE06, without phonons or spin–orbit coupling, but for the values that name the coupling", "program": "dft", "known_error": "In our tests on 56 compounds of Tl, Pb or Bi, HSE06 without spin–orbit coupling missed the measured gap by 0.5 eV on average, and was usually too wide."}, "notes": ["HSE06's band edges were sought on its k-mesh, at points where the ground state's bands lie at or near their edges, and where its own levels pointed to a narrower gap. So a place that symmetry doesn't fix is usually taken from those bands, and is only rough.", "The change that spin–orbit coupling makes to the gap is from HSE06 made self-consistent with it.", "In our tests on 16 gaps under 4 eV, HSE06 with the coupling was 0.2 eV narrower than measured on average, and it can be 1 eV narrower in an ionic crystal.", "Coordinates of k are in the reciprocal axes of the conventional cell."], "structure": {"cell": {"a": 7.075, "b": 7.676, "c": 9.205, "alpha": 107.59, "beta": 92.55, "gamma": 111.82}, "sites": [["Ba", "1a", 0, 0, 0], ["Bi", "2i", 0.2011, 0.6923, 0.6705], ["Bi", "2i", 0.3268, 0.1181, 0.5082], ["Bi", "2i", 0.4378, 0.7902, 0.0833], ["P", "2i", 0.0441, 0.2714, 0.7541], ["P", "2i", 0.3533, 0.408, 0.2632], ["O", "2i", 0.041, 0.7796, 0.4182], ["O", "2i", 0.1332, 0.8209, 0.1644], ["O", "2i", 0.1386, 0.2836, 0.2879], ["O", "2i", 0.1507, 0.5006, 0.8328], ["O", "2i", 0.1985, 0.1718, 0.7582], ["O", "2i", 0.3304, 0.902, 0.8994], ["O", "2i", 0.3634, 0.3384, 0.0897], ["O", "2i", 0.3925, 0.6314, 0.3204], ["O", "2i", 0.4411, 0.9676, 0.6326], ["O", "2i", 0.4828, 0.6243, 0.6434]], "relaxed_in": "r²SCAN", "starting_structure": "a measured one from the Crystallography Open Database"}, "values": {"band_gap_eV": 4.88, "gap_type": "indirect", "valence_top_at": "near k = (0.46, 0.17, −0.21)", "conduction_bottom_at": "Γ", "least_direct_gap_eV": 5.01, "least_direct_gap_at": "Γ", "band_gap_with_spin_orbit_eV": 4.36, "least_direct_gap_with_spin_orbit_eV": 4.45}, "ground_state": {"method": "r²SCAN", "program": "dft", "energy_above_hull_meV_per_atom": 0, "band_gap_eV": 4.09, "band_gap_with_spin_orbit_eV": 3.56, "magnetic_order": "none"}, "run_times": {"this_property": ["HSE06 single point with band energies, 2 runs (31 atoms, bands at 3 k-points): 34 s (18 k-points) and 34 s (12 k-points) on 16 vCPUs (AMD EPYC).", "HSE06+SOC single point with band energies (31 atoms, 12 k-points, bands at 3 k-points): 3.4 min on 32 vCPUs (AMD EPYC).", "Together these used 2.1 vCPU-hours."]}}